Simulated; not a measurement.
{"formula": "MgZn2(AsO4)2", "space_group": "P2_1/c", "property": "point defect", "of": {"defect": "F on O's site", "site": ["O", "4e", 0.2753, 0.6365, 0.4595]}, "method": {"name": "r²SCAN supercell at one k-point, searched from several starting structures in PBEsol, corrected for its size, and set against HSE06's band edges", "program": "VASP 6.6.1, with our DFT code for the band edges and the permittivity, and pydefect 0.10.1 for the correction"}, "notes": ["The remaining notes are on the crystal's structure and ground state.", "The gap in r²SCAN is typically 20 to 30% too narrow, by our tests."], "caution": "Some of these results are doubtful; see the notes after them.", "values": {"host_band_gap_eV": 4.89, "stable_charges": [1, -1], "transition_levels": [{"charges": "+1/-1", "above_valence_band_eV": 3.49, "below_conduction_band_eV": 1.4}], "formation_energy_with_fermi_level_at_valence_band_top_eV": {"+1": -1.6, "0": 2.14, "-1": 5.38}, "formation_energy_with_fermi_level_in_mid_gap_eV": 0.84, "growth_for_these_energies": {"favours_the_defect": "most", "chemical_potentials_from_elements_at_0_K_eV": {"F": -3.22, "O": -1.53}, "in_equilibrium_with": ["solid Zn₃(AsO₄)₂ from the Materials Project", "solid ZnAs₂O₄ from the Materials Project", "solid Mg₂(AsO₄)F (structure by analogy)"]}, "capture_of_a_carrier": {"charge_before": -1, "captures": "hole", "zero_phonon_line_eV": 3.24, "relaxation_energy_eV": 1.48, "mean_phonon_energy_meV": 47, "huang_rhys_factor": 31.6, "classical_barrier_to_nonradiative_capture_eV": 0.53, "emission_peak_if_radiative_eV": 1.77, "emission_width_at_300_K_eV": 0.73}}, "structure": {"cell": {"a": 5.296, "b": 8.401, "c": 8.871, "beta": 119.76}, "sites": [["Mg", "2a", 0, 0, 0], ["Zn", "4e", 0.0175, 0.1388, 0.6127], ["As", "4e", 0.3536, 0.6939, 0.3062], ["O", "4e", 0.1762, 0.6278, 0.7436], ["O", "4e", 0.2132, 0.5668, 0.1357], ["O", "4e", 0.2753, 0.6365, 0.4595], ["O", "4e", 0.2847, 0.1982, 0.1155]], "relaxed_in": "r²SCAN", "starting_structure": "a calculated one from the Materials Project"}, "ground_state": {"method": "r²SCAN", "program": "our DFT code", "energy_above_hull_meV_per_atom": 0, "magnetic_order": "none"}, "notes_on_the_results": {"notes": ["Charges from +1 to −1 were calculated, in a supercell of 78 atoms whose images lie 9.9 Å apart. There, at one mean-value k-point, away from Γ, VASP relaxed 14 defect structures with PBEsol, and then, with r²SCAN, the best at each charge that the defect held. A relaxation stops, often at its first step in the second functional, once it is predicted to gain under 4 meV more in the first or 8 meV in the second, and that gain is counted. One that runs out of steps may have up to 50 meV left. The size correction (after Kumagai and Oba) uses a static permittivity of 6.4 to 8.3 by axis. Of three sites it is on the one that is lowest at a charge of +1, by 0.29 and 0.41 eV in PBEsol. Its other charges were started only there, and on another site its levels may differ. Of the four sites that O has, only three were calculated.", "Aligned by the mean electrostatic potential, HSE06's valence-band top lies 0.90 eV below r²SCAN's, and its conduction-band bottom 0.44 eV above r²SCAN's, whose gap is 3.55 eV with the supercell's settings. Unless it is said below, a deep level stays put while those edges move, so its depth changes by that edge's shift.", "The level (+1/−1) takes more than one electron at once (negative U), and there the charge 0 lies 0.25 eV higher.", "At a charge of +1, it has 1 As at 1.81 Å and 1 Mg at 2.16 Å, where O had 1 As at 1.68 Å and 1 Mg at 2.02 Å. At a charge of −1, it has 1 Mg at 2.03 Å, 1 As at 2.28 Å and 1 O at 2.35 Å, where O had 1 As at 1.68 Å and 1 Mg at 2.02 Å (of which 1 As is now 2.57 Å away), and lies 1.1 Å off the site.", "At a charge of −1 the defect can capture a hole from the valence-band top, which frees 3.24 eV. The atoms then move, by 4.8 amu^½ Å in mass-weighted distance, and give 1.48 eV to phonons, so the emission peaks at 1.77 eV. Of that relaxation, 0.35 eV is the correction for the cell's size, mostly for the ions' polarisation beyond it. The motion and its forces are only those within the cell. By the forces that set off that motion, the phonons' mean energy is 47 meV, and so the Huang–Rhys factor is 32. That makes the band 0.62 eV wide at half its height in the cold, and 0.73 eV at 300 K. The two states' parabolas cross 0.53 eV up, which is the classical barrier to capture without light. Any error in HSE06's gap passes into these energies. This capture is at the level (0/−1), 3.24 eV above the valence-band top and 1.65 eV below the conduction-band bottom. That isn't among the levels above, since the state at a charge of 0 misses being stable by 0.25 eV where it comes nearest. In that state, with one unpaired electron and 67% of the atoms' spin on one As, one O and one F, it has 1 Mg at 1.96 Å and 1 As at 2.21 Å, where O had 1 As at 1.68 Å and 1 Mg at 2.02 Å, and lies 0.5 Å off the site. Stiff modes rule the phonons' mean energy, so the Huang–Rhys factor is a lower bound. The hole is taken from its band's edge, though by this method it first traps itself in this crystal, by 0.83 eV, which would lower the zero-phonon line by as much. In our tests in GaN, this method's emission peaks were 0.15 to 0.9 eV too low.", "F₂ and O₂ are taken as no richer than at 1000 K and 1 bar, and all else is at 0 K. With the Fermi level less than 1.60 eV above the valence-band top its energy is below zero, so it would form until it had pushed the Fermi level back.", "Only the nearest neighbours are listed, so longer bonds may be left out. HSE06 often makes so wide a gap too narrow, by a few tenths of an eV or, in the widest, by over 2 eV, so levels may lie further from one edge or both than is given, and one just inside the true gap may be missed. The edges' error also passes into the formation energies of charged states, and of those with a shallow or localised carrier."], "on_the_method": {"known_error": "Twenty donors' levels were 0.15 eV from measured ones on average, but the seven deeper than 0.1 eV were 0.4 off and the worst 1.4; formation energies were 0.5 eV off for Schottky and Frenkel pairs, nearly all in halides, and a like calculation of neutral oxygen vacancies was 0.8 eV off."}}, "run_times": {"this_property": ["Our DFT code, r²SCAN single point (26 atoms, 36 k-points): 28 s on 4 vCPUs (Intel Xeon).", "Our DFT code, HSE06 single point with band energies (26 atoms, 20 k-points, bands at 4 k-points): 2.4 min on 16 vCPUs (Intel Xeon).", "Our DFT code, r²SCAN single point with band energies (26 atoms, 60 k-points, bands at 4 k-points): 6 s on 16 vCPUs (AMD EPYC).", "Our DFT code, r²SCAN DFPT Γ-point phonons, permittivity and Born charges with their ground state (26 atoms, 36 k-points, further k-points of its own for the field's response): 1.9 min on 16 vCPUs (Intel Xeon).", "pydefect, finite-size charge corrections, 14 runs: 2 to 3 s each on 4 vCPUs (AMD EPYC), summing to 37 s.", "Its runs, timed or not, include those on the perfect crystal, and any on an element, but not those behind its hull of competing phases."]}}